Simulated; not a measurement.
{"formula": "ZrCr5P3", "space_group": "P2_1/m", "property": "a calculation that gave no result", "of": {"calculation": "a search for hops in a learned potential", "settings": {"ion": "Cr", "by": "vacancy"}}, "method": {"name": "a search for hops in a learned potential, for the crystal as relaxed in r²SCAN", "program": "UPET 0.3.1, and the DFT code"}, "notes": ["The remaining notes are on the crystal's structure and ground state.", "r²SCAN puts the magnetic metals Cr, Fe and Co too low in energy beside many of their compounds, so one that has been made can seem unstable, most of all where that element is among its competing phases.", "r²SCAN can give a metal moments that are too large, or that the real one lacks, and can choose the wrong order.", "r²SCAN's large moments on Cr made several metals' volumes over 5% too large in our tests."], "structure": {"cell": {"a": 7.07, "b": 3.633, "c": 9.468, "beta": 99.87}, "sites": [["Zr", "2e", 0.1941, 0.25, 0.2789], ["Cr", "2e", 0.088, 0.25, 0.5928], ["Cr", "2e", 0.3723, 0.25, 0.0057], ["Cr", "2e", 0.4598, 0.25, 0.5778], ["Cr", "2e", 0.6828, 0.25, 0.2258], ["Cr", "2e", 0.8633, 0.25, 0.9932], ["P", "2e", 0.087, 0.25, 0.8344], ["P", "2e", 0.5699, 0.25, 0.8275], ["P", "2e", 0.7632, 0.25, 0.492]], "relaxed_in": "r²SCAN", "starting_structure": "a measured one from the Crystallography Open Database"}, "ground_state": {"method": "r²SCAN", "program": "dft", "energy_above_hull_meV_per_atom": 6, "magnetic_order": "antiferromagnetic"}, "notes_on_the_results": {"notes": ["No barrier is given for Cr by vacancies, since the lowest path that was found between Cr's own sites needs a hop of 2.58 Å, while P's lie 2.29 Å from them, so that a cycle of jumps through those, which isn't tried, may be lower. So DFT had no sound path to calculate. The search ran in the learned potential PET-OMat, in a supercell of 108 atoms that repeats every 9.5 Å, with the crystal's lattice held. The vacancy and its saddles were then relaxed again in a cell of 216 atoms (14.4 Å), whose energies are given. The vacancy is lowest at Cr2. It is 0.16 eV higher at Cr5, 0.95 eV higher at Cr1, 0.97 eV higher at Cr4 and 1.01 eV higher at Cr3. Energies are counted from the vacancy's lowest form. The vacancy's lowest hops are one from Cr2 to Cr2, of 2.58 Å along ⟨120⟩, with its saddle at 1.07 eV; one from Cr2 to Cr5, of 2.47 Å along ⟨120⟩, at 1.09 eV; one from Cr5 to Cr5, of 2.64 Å, at 1.18 eV; one from Cr2 to Cr4, of 2.76 Å in the ac plane, at 2.00 eV; one from Cr5 to Cr4, of 2.73 Å in the ac plane, at 2.13 eV. Of 20 candidate hops, 11 were followed to a saddle. As the potential relaxes them, without DFT, the hops that it followed to a saddle cross the crystal along b at 1.07 eV, which fails a check and may be far off. That figure doesn't count as a value. Every barrier, place, length and energy here, but the perfect crystal's, comes from structures that the learned potential relaxed and DFT didn't. Within one search, any second potential only recalculates the energies, with no atom moved, and its figures aren't given here."]}, "run_times": {"this_calculation": ["The learned potential PET-OMat, relaxations and nudged elastic bands for a vacancy's hops, then single points of the smaller cell in MACE-MPA-0 (107 atoms, at least 11 paths, minima and saddles relaxed again with 215 atoms): 7.3 min on 16 vCPUs (AMD EPYC)."]}}